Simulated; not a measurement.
{"step": "SiCl2CH3* → CH3* + SiCl2*", "face": "NiSi(111)", "about": "Part of a network of reactions for the thermal atomic layer deposition of NiSi on itself. The slab was cut from the crystal at rev-vdW-DF2's lattice (a = 5.156, b = 3.364, c = 5.600 Å), and is 8.2 Å thick, with its lowest 57% of atoms held and Ni and Si outermost. In rev-vdW-DF2 it had the lowest surface energy, by only 1 to 3%, of 39 endings of 9 low-index faces that aren't polar, each in its smallest cell, at chemical potentials midway between those of the film's equilibria with its two neighbouring solids. In rev-vdW-DF2's tests of this slab with Cl, CO and an adatom, a finer k-mesh than the energies' moved an energy of adsorption by up to 0.01 eV (0.8%), a wider cell (where the site was the same) by 0.009 eV (0.7%), and more held layers by 0.03 eV (2.3%), where the percentages are of those energies' mean size.", "method": "Plane-wave PAW DFT in our DFT code. rev-vdW-DF2 made the structures and vibrations, from starts that learned potentials proposed, and r²SCAN+rVV10, optB88-vdW and RPBE are single points on those structures. optB88-vdW is close kin to rev-vdW-DF2, so their agreement shows little, and RPBE has no dispersion, so it binds large fragments too weakly. A star marks what is adsorbed. Each fragment is alone in its cell on a clean face, where a film that grows is crowded and rough. Energies are electronic, with no zero-point energy unless they say so. The slab is Ni42Si48, with its lowest 51 atoms held, in a cell of 1.16 nm² by 25 Å, with a dipole correction. Its k-mesh is 2×2 shifted for structures and 3×3 shifted for energies, which are extrapolated from a Gaussian smearing of 0.2 eV. Each energy had a search for lower electronic states. rev-vdW-DF2's also tested for a magnet, and the other methods have spin only where it found one. Wavenumbers are with the slab held still, so by the reduced mass the stretch of a bond to one of its atoms is too low, by up to about half where that atom is much the lighter. Reactants and products are each at their lowest found, and apart, from runs that aren't among those timed here. Atoms count as bonded within 1.22 times the sum of their covalent radii plus 0.1 Å, and hollows of different stacking aren't told apart.", "search": "The learned potential PET-MAD began 18 scans and 40 guesses with the bonds half made, and refined the lowest, which it also tried at 24 other places. Another learned potential climbed from 32 copies of the lowest tops. DFT tried 2 of the lowest paths, and a lower one may exist. Moves between sites and conformers are taken to be faster than the step. One calculator jumped between all these structures, which is the likely cause of any warning on its trajectory's energy.", "known_errors": ["Against 15 barriers of small molecules on Ru, Rh, Ir and NiAl, derived from measurements (three are those of functionals that match molecular beams, one of them RPBE), the mean absolute error was 0.41 eV (46% of the mean size) in rev-vdW-DF2, 0.50 (55%) in r²SCAN+rVV10, 0.35 (39%) in optB88-vdW and 0.16 (18%) in RPBE. On average rev-vdW-DF2 put the 7 from the gas 0.56 eV (77%) too low, the 5 splittings on the surface 0.29 eV (31%) too low and the 3 recombinations 0.28 eV (22%) too high. In rev-vdW-DF2, 29 differences between them of over 0.2 eV (0.87 on average) were 58% off, and 86% had the right sign. So rev-vdW-DF2 missed our pass mark (0.2 eV and 25%, with differences under 50% off and 85% right in sign). RPBE met it. Trends between faces are barely tested. No measured case had a halogen, a precursor or a large ligand, or was on Mo or a silicide.", "A random 162 steps were searched again on PET-MAD alone, about three times as hard and from another seed. In rev-vdW-DF2 its top was over 0.1 eV lower (about 14% of a typical barrier) in 24, and that much higher in 11. Only 10 of the lower ones were converged saddles that lead to the products, and those were at most 0.5 eV lower.", "As a test of the program alone, VASP made r²SCAN+rVV10 single points on the same structures for 1099 steps of smaller fragments without spin. Its barriers differed from our DFT code's by a mean 0.004 eV (0.6% of their mean size), and by at most 0.03."], "outcome": "The top is a saddle that was converged on DFT's forces, with a negative curvature along its mode. DFT relaxations from its two sides gave the structures before and after it. Those could stop at 0.05 eV/Å, so either may be a shelf and no true minimum.", "top_above_the_reactants_eV": {"rev-vdW-DF2": 0.95, "r²SCAN+rVV10": 0.92, "optB88-vdW": 1.08, "RPBE": 1.09, "range": "0.17 eV, 17% of their mean size (0.16 eV without RPBE)"}, "reaction_energy_eV": {"rev-vdW-DF2": -0.43, "r²SCAN+rVV10": -0.52, "optB88-vdW": -0.38, "RPBE": -0.39, "range": "0.14 eV, 33% of their mean size (0.14 eV without RPBE)", "signs": "agree"}, "rates": {"about": "By transition-state theory, at kT/h over the highest in free energy of the top and the two sides, with no tunnelling, diffusion or count of equivalent paths. Where two fragments meet, a constant is per site, and is to be multiplied by both coverages. The adsorbate's atoms vibrate harmonically on a rigid slab, with imaginary modes and those under 50 cm⁻¹ raised to that, which understates the entropy of what is loosely bound.", "°C": [200, 300, 400], "forward": {"rev-vdW-DF2_zero_point_change_to_the_top_eV": -0.05, "rev-vdW-DF2_prefactor_over_the_top_at_300_°C_per_s": "2.4e+12", "log10_rate_constant_per_s": {"rev-vdW-DF2": [2.8, 4.5, 5.7], "r²SCAN+rVV10": [3.1, 4.8, 5.9], "optB88-vdW": [1.4, 3.3, 4.7], "RPBE": [1.2, 3.2, 4.6], "range": [1.9, 1.6, 1.3], "range_without_RPBE": [1.7, 1.5, 1.2]}}, "backward": {"rev-vdW-DF2_zero_point_change_to_the_top_eV": -0.03, "rev-vdW-DF2_prefactor_over_the_top_at_300_°C_per_s": "1.8e+12", "log10_rate_constant_per_s": {"rev-vdW-DF2": [-2.1, 0.4, 2.2], "r²SCAN+rVV10": [-2.7, -0.1, 1.7], "optB88-vdW": [-2.9, -0.3, 1.6], "RPBE": [-3.3, -0.6, 1.4], "range": [1.2, 1.0, 0.8], "range_without_RPBE": [0.8, 0.7, 0.6]}}}, "in_rev-vdW-DF2": {"apart": {"SiCl2CH3*": "Si to 1 Si", "CH3*": "C to 1 Si", "SiCl2*": "Si to 2 Si"}, "along_the_path": {"before": {"eV_against_the_top_on_the_structures_mesh": -0.58, "parting_C1–Si5_Å": 1.87, "bonded": "Si to 1 Ni"}, "top": {"eV_against_the_top_on_the_structures_mesh": 0.0, "parting_C1–Si5_Å": 2.15, "bonded": "C to 1 Si; Si to 1 Ni and 1 Si"}, "after": {"eV_against_the_top_on_the_structures_mesh": -1.0, "parting_C1–Si5_Å": 3.82, "bonded": "C to 1 Si; Si to 1 Ni and 1 Si"}}, "at_the_top": {"bonds_to_the_slab_Å": {"C1–Si(s)": [2.17], "Si5–Ni(s)": [2.2], "Si5–Si(s)": [2.58]}, "own_bonds_Å": {"C1–H2": 1.11, "C1–H3": 1.1, "C1–H4": 1.11, "C1–Si5": 2.15, "Si5–Cl6": 2.09, "Si5–Cl7": 2.08}, "bader_charge_e": -0.23, "bader_charges_e": {"C1": -0.81, "H2": 0.07, "H3": 0.07, "H4": 0.09, "Si5": 1.82, "Cl6": -0.73, "Cl7": -0.73}, "work_function_eV": {"clean": 4.92, "with_it": 4.81}, "d_band_centre_of_the_bonded_atoms_when_clean_eV": -2.02, "largest_move_of_a_slab_atom_Å": 0.11, "wavenumbers_cm-1": "156i 27 61 69 110 121 149 209 232 288 383 498 506 592 706 1204 1354 1362 2891 2924 3038", "structure_Å": "C1 0.00 0.00 2.06; H2 -0.99 0.34 1.70; H3 0.68 0.85 2.24; H4 -0.24 -0.42 3.05; Si5 0.86 -1.97 1.94; Cl6 -0.41 -2.99 3.25; Cl7 2.55 -1.51 3.07; Si(s) 0.52 -0.33 -0.02; Ni(s) 1.13 -2.59 -0.15"}}, "run_times": ["a search for a fragment's poses with the learned potential PET-MAD (97 atoms): 393 s on 16 vCPUs (AMD EPYC).", "a search for a step's saddles with the learned potential PET-MAD (97 atoms): 1,162 s on 16 vCPUs (AMD EPYC).", "rev-vdW-DF2 search for a saddle and its ends in our DFT code, with the learned potential PET-MAD choosing the steps, 2 runs (97 atoms): 526 to 842 s each on 16 vCPUs (AMD EPYC).", "rev-vdW-DF2 relaxation of a slab in our DFT code (90 atoms): 40 s on 16 vCPUs (AMD EPYC).", "rev-vdW-DF2 single point on a slab in our DFT code, with a search for lower electronic states, 3 runs (90 to 97 atoms): 27 to 255 s each on 16 vCPUs (AMD EPYC).", "r²SCAN+rVV10 single point on a slab in our DFT code, with a search for lower electronic states, 2 runs (90 to 97 atoms): 126 to 388 s each on 16 vCPUs (AMD EPYC, Intel Xeon).", "optB88-vdW single point on a slab in our DFT code, with a search for lower electronic states, 2 runs (90 to 97 atoms): 44 to 52 s each on 16 vCPUs (AMD EPYC).", "RPBE single point on a slab in our DFT code, with a search for lower electronic states, 2 runs (90 to 97 atoms): 29 to 54 s each on 16 vCPUs (AMD EPYC).", "searches for saddles and their ends with a learned potential, and not DFT (97 atoms): 18 s on one shared H100.", "rev-vdW-DF2 force constants of an adsorbate by finite differences in our DFT code, 2 runs (97 atoms): 340 to 354 s each on 16 vCPUs (AMD EPYC)."]}